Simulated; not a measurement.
{"formula": "AsS5F", "space_group": "P1", "property": "refractive index and optical absorption", "method": {"name": "r²SCAN+rVV10 by independent particles, moved to HSE06's gap, without excitons, local fields, phonons or spin–orbit coupling", "program": "dft", "known_error": "In our tests on 54 crystals with direct gaps over 1.2 eV, it missed the refractive index measured below the gap by 3% on average, while Abbe numbers were about a quarter too high, and absorption near the edge was often only half the measured."}, "notes": ["Local fields would lower the index and the absorption most for light polarised perpendicular to its chains.", "The onsets share the error of HSE06's gap. In our tests on 150 semiconductors to which it gave 1 to 4 eV, HSE06 missed the measured gap by 0.3 eV on average, and was up to about 1 eV too narrow in ionic ones.", "Coordinates of k are in the reciprocal axes of the conventional cell.", "The remaining notes are on the crystal's structure and ground state.", "The gap in r²SCAN+rVV10 is typically 20 to 30% too narrow, by our tests."], "structure": {"cell": {"a": 4.471, "b": 4.631, "c": 8.088, "alpha": 104.14, "beta": 88.26, "gamma": 100.81}, "sites": [["As", "1a", 0, 0, 0], ["S", "1a", 0.0301, 0.2191, 0.7771], ["S", "1a", 0.0584, 0.71, 0.3356], ["S", "1a", 0.3819, 0.7096, 0.5149], ["S", "1a", 0.6662, 0.4283, 0.3858], ["S", "1a", 0.7462, 0.5144, 0.869], ["F", "1a", 0.375, 0.9183, -0.0148]], "relaxed_in": "r²SCAN+rVV10", "starting_structure": "a calculated one from the Alexandria database"}, "values": {"refractive_index_at_long_wavelengths": 2.35, "electronic_permittivity": 5.51, "refractive_index_at_589_nm": 2.54, "refractive_index_at_589_nm_by_polarisation": {"nearly perpendicular to the ab plane": 2.26, "at 47° from b": 2.58, "at 36° from a": 2.75}, "birefringence_at_long_wavelengths": 0.391, "birefringence_at_589_nm": 0.488, "abbe_number": null, "onset_of_direct_absorption_at_1_per_μm_eV": 2.5, "onset_above_band_gap_eV": 0.62, "onset_of_direct_absorption_at_10_per_μm_eV": 3.07, "direct_absorption_at_589_nm_per_μm": 0, "efficiency_of_an_ideal_solar_cell_0.5_μm_thick_by_direct_absorption_percent": 10.5}, "ground_state": {"method": "r²SCAN+rVV10", "program": "dft", "energy_above_hull_meV_per_atom": 101, "magnetic_order": "none"}, "notes_on_the_results": {"notes": ["Every transition is moved up by 0.74 eV, which makes the least direct gap 2.20 eV, as in HSE06. The band gap in HSE06 is 1.89 eV, and without phonons nothing is absorbed between the two.", "The transition across r²SCAN+rVV10's least direct gap, at the zone-boundary point k = (0.5, −0.5, 0), is weak: its Kane energy 2|p|²/m is 0.04 eV, as a mean over polarisations. The first transition at that point whose mean Kane energy is 1 eV or more lies 0.84 eV higher.", "Some polarisation reaches 1 per μm at 2.31 eV, and at 2.81 eV all of them do, a spread of 0.50 eV. The first polarisation lies at 46° from b and the last at 37° from c, 81° apart.", "Up to 9 eV, the mean ε₂, smoothed by 0.1 eV, has peaks of 5.9 at 4.2 eV and 4.5 at 6.3 eV.", "The mean index rises by 0.1947 from 656 to 486 nm, for an Abbe number of 7.9, which doesn't count, since the crystal absorbs at or near those wavelengths.", "Sunlight (AM1.5G) offers 17.3 mA/cm² above the band gap of 1.89 eV, of which a film 500 nm thick on a mirror, with no reflection at its front, absorbs 7.3 by direct transitions. With only the radiative loss of a perfect absorber with that gap, a film's efficiency would be 10.5%. With so indirect a gap a real film also absorbs with a phonon's help, as silicon does, and could be far more efficient."]}, "run_times": {"this_property": ["HSE06 single point with band energies (7 atoms, 108 k-points, bands at 2 k-points): 15 s on 16 vCPUs (AMD EPYC).", "r²SCAN+rVV10 single point with independent-particle optics (7 atoms, 108 k-points, 57 bands, k·p interpolation between the k-points): 38 s on 4 vCPUs (AMD EPYC).", "r²SCAN+rVV10 single point with independent-particle optics (7 atoms, 108 k-points, 1 k-point for the optics, 11 empty bands): 28 s on 4 vCPUs (AMD EPYC).", "Together these used 8.4 vCPU-minutes."]}}